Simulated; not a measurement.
{"formula": "Cd0.886Zn0.114Se", "space_group": "F-43m", "property": "random alloy", "of": {"alloy": "Cd1-xZnxSe", "x": 0.114}, "method": {"name": "r²SCAN+rVV10 on a special quasirandom cell of 70 atoms, at 0 K and without the entropy of mixing; the gap is HSE06's without spin–orbit coupling, self-consistent on one k-point, plus what a dense mesh adds in the end members, and with degenerate band edges averaged", "program": "The DFT code, and icet 4.0 for the arrangement", "known_error": "In our tests on 14 alloys of tetrahedral semiconductors, the gap (with spin–orbit coupling, where that was calculated) was on average 0.2 eV narrower than the measured one (mostly at low temperature); and six alloys' interaction parameters lay on average 0.03 eV from those fitted to phase diagrams, usually above."}, "notes": ["The gap with spin–orbit coupling is HSE06's, less the 0.12 eV that the coupling takes from the end members' gaps in r²SCAN+rVV10, in proportion.", "The cell holds only 4 Zn atoms, so it is a rough stand-in for a random alloy, above all for the bowing.", "The distances are means over each shared site's 4 nearest atoms.", "The formation energy is relative to hcp Cd, hcp Zn and trigonal Se.", "Our list of phases has no other structure of this formula, so none was compared."], "structure": {"cell": {"a": 6.046}, "sites": [[{"Cd": 0.886, "Zn": 0.114}, "4a", 0, 0, 0], ["Se", "4c", 0.25, 0.25, 0.25]], "relaxed_in": "r²SCAN+rVV10", "starting_structure": "one between the relaxed CdSe and ZnSe, both begun in the structure of CdSe, which is a calculated one from the Materials Project"}, "values": {"band_gap_eV": 1.59, "band_gap_with_spin_orbit_eV": 1.47, "gap_type": "direct", "valence_top_at": "Γ", "conduction_bottom_at": "Γ", "bowing_at_this_x_eV": 0.38, "end_members_gaps_in_this_structure_eV": {"CdSe": 1.52, "ZnSe": 2.48}, "mixing_energy_meV_per_atom": 4.0, "interaction_parameter_eV_per_shared_site": 0.079, "formation_energy_eV_per_atom": -0.734, "density_g_per_cm3": 5.59, "volume_Å3_per_atom": 27.62, "volume_above_vegards_law_percent": -0.1, "mean_nearest_neighbour_distances_Å": {"Cd–Se": 2.64, "Zn–Se": 2.47}}, "ground_state": {"method": "r²SCAN+rVV10", "program": "dft", "energy_above_hull_meV_per_atom": 4}, "notes_on_the_results": {"notes": ["The structure is the supercell's average, in CdSe's symmetry, and the atoms lie up to 0.24 Å from its sites. A learned potential took the relaxation's first steps, and DFT finished it."]}, "run_times": {"this_property": ["r²SCAN+rVV10 single point, 6 runs (2 atoms): from 4 s (9×9×9 k-mesh) to 6 s (280 k-points) on 4 vCPUs, summing to 30 s.", "r²SCAN+rVV10 relaxation, 2 runs (2 atoms, 4 steps): 5 s (7×7×7 k-mesh) and 6 s (6×6×6 k-mesh) on 4 vCPUs.", "r²SCAN+rVV10 relaxation (70 atoms, 2×2×2 k-mesh, 4 steps): 1.9 min on 16 vCPUs (AMD EPYC).", "r²SCAN+rVV10 single point with band energies, 6 runs (2 atoms): from 4 s (6×6×6 k-mesh, bands at 45 k-points) to 4 s (35 k-points, bands at 2 k-points) on 4 vCPUs, summing to 24 s.", "r²SCAN+rVV10 single point with band energies (70 atoms, 1 k-point, bands at 1 k-point): 27 s on 16 vCPUs (AMD EPYC).", "The learned potential PET-MAD, first guess at the structure, which DFT may not use (2 atoms): 14 s on 4 vCPUs (AMD EPYC).", "The learned potential PET-MAD, relaxations of the shaken end members, with the choice of their supercell (70 atoms): 42 s on 4 vCPUs (AMD EPYC).", "HSE06 single point with band energies, 4 runs (2 atoms, bands at 2 k-points): from 7 s (35 k-points) to 11 s (7×7×7 k-mesh) on 16 vCPUs (AMD EPYC), summing to 36 s.", "icet and the learned potential PET-MAD, search for a special quasirandom structure, and its relaxation to start DFT from (70 atoms): 29 s on 4 vCPUs (AMD EPYC).", "r²SCAN+rVV10+SOC single point with band energies, 2 runs (2 atoms, 35 k-points, bands at 2 k-points): 7 s each on 4 vCPUs (AMD EPYC).", "HSE06 single point with unfolded bands (70 atoms, 1 k-point, bands at 1 k-point): 8.8 min on 32 vCPUs (AMD EPYC).", "Together these used 5.7 vCPU-hours.", "Its runs, timed or not, include those on its pure end members."]}}